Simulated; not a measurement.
{"formula": "Sr2MgBi2", "space_group": "Cmc2_1", "property": "large polarons", "method": {"name": "r²SCAN+rVV10, by Fröhlich's model and Feynman's solution of it, from the band masses, the Born charges and the vibrations at Γ, with the response to a field in r²SCAN", "program": "dft", "known_error": "In our tests on six simple semiconductors and halides, the electrons' coupling lay within 20% of the value that follows from measurements in five (listed by Devreese, arXiv:cond-mat/0004497) and was half of it in CuCl (whose measured phonon we took from memory), and holes, edges of d or f bands and compounds of Pb, Bi or Po weren't tested."}, "notes": ["Spin–orbit coupling is left out. Where an edge is made of the levels of Bi, other than s levels, it can change that carrier's mass severalfold, and the other values change with the mass.", "Masses are in electron masses, at the polar phonons' energy from each band edge, and α is the Fröhlich coupling. The model leaves out short-range forces, which can trap a carrier whatever its α.", "Here k is in the reciprocal vectors of the cell that is given.", "The remaining notes are on the crystal's structure and ground state.", "The ground state's two gaps alone don't show whether spin–orbit coupling has inverted the bands.", "Without spin–orbit coupling, the gap in r²SCAN+rVV10 of a compound of Pb, Bi or Po can be far wider than the real one, as it is in PbTe and Bi₂Te₃.", "With spin–orbit coupling a gap in r²SCAN+rVV10 is usually too narrow, unless the bands are inverted, so it needn't be nearer the real one than the gap without."], "caution": "Some of these results are doubtful; see the notes after them.", "values": {"electron_frohlich_coupling": null, "electron_polaron_binding_meV": null, "electron_polaron_mass_m_e": null, "hole_frohlich_coupling": 0.747, "hole_polaron_binding_meV": 13, "hole_polaron_mass_m_e": 0.46, "mean_longitudinal_polar_phonon_meV": 18}, "structure": {"cell": {"a": 4.862, "b": 18.159, "c": 7.985}, "sites": [["Sr", "4a", 0, 0.0268, 0], ["Sr", "4a", 0, 0.2021, 0.3256], ["Mg", "4a", 0, 0.4047, 0.158], ["Bi", "4a", 0, 0.1725, 0.7499], ["Bi", "4a", 0, 0.4345, 0.7861]], "relaxed_in": "r²SCAN+rVV10", "starting_structure": "a calculated one from the Open Quantum Materials Database"}, "ground_state": {"method": "r²SCAN+rVV10", "program": "dft", "energy_above_hull_meV_per_atom": 0, "magnetic_order": "none"}, "notes_on_the_results": {"notes": ["ε∞ is 9.94 and ε₀ is 15.9, and 1/ε∞ − 1/ε₀, as a mean over directions, is 0.0377. The longitudinal polar modes that screen most lie between 13 and 30 meV.", "Electrons, at Γ: the conductivity mass is 0.098, and α uses ⟨√m⟩² = 0.095. Summed over the polar modes, α is 0.33, and with a mean phonon of 18 meV the length √(ħ/2mω) is 47.7 Å. The polaron is bound by 5.8 meV, and its mass is 0.10. The conductivity mass and the polaron's mass are unsure, since they depend on how the band is interpolated and averaged between the calculated directions. None of these numbers for the electrons counts as a value, since in r²SCAN+rVV10 another valley at the zone-boundary point k = (0, 1, 0), or a flat stretch of the band, lies within 0.05 eV of their edge, and the model leaves that out.", "Holes, at a point near k = (0.01, 0.07, 0): the conductivity mass is 0.39, and α uses ⟨√m⟩² = 0.51. Summed over the polar modes, α is 0.75, and with a mean phonon of 18 meV the length √(ħ/2mω) is 20.4 Å. The polaron is bound by 13.4 meV, and its mass is 0.46. With the band's anisotropy, the coupling adds to the polaron's mass, to first order, as α = 1.06 would in a round band. By direction and band, the masses run from about 0.17 to 1.5 or more, so one mass stands for them only roughly.", "Each band within 0.12 eV of an edge is calculated out to 0.4 Å⁻¹ from it, and interpolated smoothly between the calculated directions. The conductivity mass is from the carriers' mean squared speed in those bands, by Boltzmann's weights. Their kT is set to two fifths of the phonons' energy, so that a parabolic band's current would be carried at that energy.", "For the coupling and the range of masses, a band is taken as a parabola in each direction, which understates α and the polaron's mass where it flattens further out. Where it doesn't reach the phonons' energy, the parabola is fitted where it comes nearest to that, and is rough. In the coupling, a split-off band counts by its Boltzmann factor at 300 K, or is left out if it's over 0.04 eV away and flat in some direction. A polaron's mass is the conductivity mass times the factor that Feynman's whole solution gives for the ellipsoid that best fits its band.", "With so narrow a calculated gap, ε∞ and a light band's mass can be far off, and the polarons' values with them.", "Spin–orbit coupling may invert the bands, and these values, which leave it out, could then be far off."]}, "run_times": {"this_property": ["r²SCAN+rVV10 finite-difference Γ-point phonons with their ground state (10 atoms, 60 k-points): 1.9 min on 16 vCPUs (AMD EPYC).", "r²SCAN DFPT permittivity and Born charges with their ground state (10 atoms, 60 k-points, 405-point k-mesh for the density and further k-points of its own for the field's response): 2.3 min on 16 vCPUs (AMD EPYC).", "r²SCAN+rVV10 single point with band energies, 2 runs (10 atoms, 60 k-points): 14 s (bands at 56 k-points) and 22 s (bands at 197 k-points) on 16 vCPUs (AMD EPYC).", "r²SCAN+rVV10 single point with band energies, 3 runs (10 atoms, 60 k-points): from 16 s (bands at 1 k-point) to 23 s (bands at 11 k-points) on 4 vCPUs (AMD EPYC), summing to 59 s.", "Together these used 81 vCPU-minutes."]}}